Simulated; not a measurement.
{"title": "Diffusion of Ga through MoP, by P vacancies", "series": ["Ga in conducting borides, oxides and phosphides, on a non-metal's site", "Guests in MoP, on the P site"], "method": "Plane-wave PAW DFT in our DFT code, in a neutral periodic cell of the ideal crystal, of fixed size, at 0 K, with no zero-point energy or spin–orbit coupling. The learned potential PET-OMat-S 1.0 proposed starting structures, and gives none of the values. r²SCAN relaxed them with quicker settings: a 2×2×2 k-mesh, a smearing of 0.2 eV, coarser grids, larger cores for a host's late metals, and plane waves that fade out around 390 eV. r²SCAN's energies are single points at those structures, on a 5×5×5 mesh (interpolated from a coarser one) with that cutoff at 450 eV and a search for lower electronic and magnetic states, and are extrapolated from a smearing of 0.1 eV to none. PBEsol, RPBE and optB86b-vdW gave single points on the coarse mesh, with spin only where r²SCAN has moments and with those structures stretched to each one's own lattice, and take r²SCAN's correction for the mesh.", "search": "The potential found 17 forms and tried 82 paths between them. r²SCAN then made 16 relaxations, screened the saddles that could matter by single points, and made 7 climbing-image elastic bands, from bent starts. No saddle's vibrations were calculated. The search allows one vacancy, within 5.8 Å of the guest, and at most one host atom on a wrong site, so it leaves out clusters of vacancies. This is diffusion through the perfect lattice, while in a real film grain boundaries are often much faster.", "definitions": "The migration barrier is the highest saddle of the lowest path found on which the guest can travel without end, over the defect's lowest form. The pair has to travel as a whole, so the vacancy must also get round the guest, or leave it and come back. A binding energy is positive where the two attract. The activation energies are the highest saddle over the lone guest on its site, with and without the cost of making the vacancy, and hold at low temperature while few guests are paired. But where a vacancy costs less than the binding energy, most guests on these sites are paired in equilibrium, so the one with equilibrium vacancies counts from the pair, and equals the migration barrier. Clusters aren't allowed for. A guest that prefers another sort of site has to pay that difference too. A removed host atom goes to a reservoir at either of two limits. Each is where the host meets that pure element (body-centred cubic Mo; black P) or, if that comes first, where the other element's vacancies cost nothing. Each method has its own limits, which are named as in r²SCAN. These are outer bounds, which ignore antisites, the host's other compounds and any that the guest would form. A relaxation volume is by how much the defect would swell the crystal at a fixed shape (which the bulk modulus also assumes), and directions are on the conventional cell's three axes.", "known_errors": "Against measurements, the main method's activation energies with equilibrium vacancies, taken at a pure element's chemical potential or midway between the two and not at these records' narrower limits, were 51% off on average (2.25 eV, and at worst 101% too high, for Mo in MoSi₂) for 10 cases in TiC, ZrC, NbC, NiAl, MoSi₂, TiSi₂, CoSi₂ and TiN, and 9 were too high. That misses our mark for the values. The other functionals erred alike. The cell's size and the search's limits explain a part. The rest, which wasn't tested, is probably that real samples are off stoichiometry, and diffuse by clusters of defects or along boundaries. So diffusion in a real film may be many decades faster. The barrier wasn't checked apart from the other terms. In tests, a final mesh 1.6 times as dense moved 9 barriers by 0.01 eV on average (0.4% of their size, and 0.03 eV at most), and 21 vacancies' formation energies by 0.03 eV on average (1.4% of their size, and 0.13 eV at most). Cells of twice the size moved 14 barriers by 0.09 eV on average (3.0% of their size, and 0.39 eV at most), and 12 vacancies' formation energies by 0.07 eV on average (2.3% of their size, and 0.29 eV at most). VASP in our DFT code's place moved 7 barriers by 0.01 eV on average (0.3% of their size, and 0.02 eV at most), and 4 vacancies' formation energies by 0.01 eV on average (0.3% of their size, and 0.02 eV at most). The search can miss a lower path or form. Of 53 routes that a test searched again, twice as hard and with other potentials, 4 ended with a saddle or a resting form over 0.1 eV lower, and 2 with one that much higher, by up to 23% of the barrier. Binding energies are less sure in proportion. The denser mesh moved 7 of them by 0.03 eV on average (9% of their size, and 0.06 eV at most), and the larger cells moved 10 by 0.04 eV (10%, and 0.14 eV at most).", "host": {"name": "MoP", "structure": "WC type", "space_group": "P-6m2 (187)", "r²SCAN lattice constants, Å": [3.236, 3.236, 3.181], "r²SCAN bulk modulus, GPa": 233, "supercell": "128 sites, at least 12.73 Å from their images", "formation energy, eV per atom": {"r²SCAN": -0.71, "PBEsol": -0.76, "RPBE": -0.63, "optB86b-vdW": -0.69}, "r²SCAN mean Bader charges, e": {"Mo": 0.81, "P": -0.81}, "r²SCAN chemical potentials, in eV from the pure elements'": {"Mo-rich": {"Mo": 0.0, "P": -1.41}, "P-rich": {"Mo": -1.41, "P": 0.0}}}, "values": {"migration barrier, eV": {"r²SCAN": 1.95, "PBEsol": 1.92, "RPBE": 1.81, "optB86b-vdW": 1.91}, "vacancy's formation energy, eV": {"against pure P": {"r²SCAN": 3.21, "PBEsol": 3.21, "RPBE": 2.8, "optB86b-vdW": 3.13}, "Mo-rich": {"r²SCAN": 1.79, "PBEsol": 1.69, "RPBE": 1.54, "optB86b-vdW": 1.76}, "P-rich": {"r²SCAN": 3.21, "PBEsol": 3.21, "RPBE": 2.8, "optB86b-vdW": 3.13}}, "activation energy with equilibrium vacancies, eV": {"Mo-rich": {"r²SCAN": 3.75, "PBEsol": 3.61, "RPBE": 3.36, "optB86b-vdW": 3.67}, "P-rich": {"r²SCAN": 5.16, "PBEsol": 5.13, "RPBE": 4.61, "optB86b-vdW": 5.05}}, "binding energy of the lowest pair, eV": {"r²SCAN": 0.0, "PBEsol": -0.01, "RPBE": 0.0, "optB86b-vdW": 0.0}, "activation energy at a fixed concentration of vacancies, eV": {"r²SCAN": 1.95, "PBEsol": 1.92, "RPBE": 1.81, "optB86b-vdW": 1.92}, "r²SCAN binding energy of a pair 5.6 Å apart, eV": 0.0, "the path's highest hop that moves the guest": {"in which": "the guest moves 1.67 Å", "its top over the lowest pair, eV": {"r²SCAN": 1.52, "PBEsol": 1.56, "RPBE": 1.47, "optB86b-vdW": 1.54}}, "directions": "That barrier is for travel within the (0 0 1) plane or any equivalent. A vacancy that goes further than 5.8 Å from the guest wasn't tried, and might open more directions at that barrier.", "migration barrier in all three dimensions (an upper bound), eV": {"r²SCAN": 4.57, "PBEsol": 4.81, "RPBE": 4.31, "optB86b-vdW": 4.56}, "agreement": "r²SCAN, PBEsol, RPBE and optB86b-vdW put the migration barrier from 1.81 to 1.95 eV, a spread of 7% of r²SCAN's value."}, "rates": {"about": "Each is log₁₀ of a rate in s⁻¹, as ν exp(−E/kT) with that functional's energy. ν is 10 THz, the frequency in a sine-shaped well of the limiting hop's r²SCAN height, length and mass. That leaves out the entropy and the number of equivalent hops, which can add two or more decades, and an error of 0.1 eV is 0.75 decades at 400 °C.", "one pair's passages over the highest saddle": {"100 °C": {"r²SCAN": -13.4, "PBEsol": -12.9, "RPBE": -11.5, "optB86b-vdW": -12.8}, "400 °C": {"r²SCAN": -1.6, "PBEsol": -1.3, "RPBE": -0.6, "optB86b-vdW": -1.3}, "800 °C": {"r²SCAN": 3.8, "PBEsol": 4.0, "RPBE": 4.5, "optB86b-vdW": 4.0}}}, "the lowest form, in r²SCAN": {"form": "The guest is on a site of P, 0.02 Å from its centre. Empty site: P (5.6 Å from the guest).", "guest's nearest atoms' distances, Å": {"Mo": [2.53, 2.53, 2.53, 2.53, 2.53, 2.53], "P": [3.14, 3.14, 3.22, 3.22, 3.25, 3.25, 3.25, 3.25]}, "guest's Bader charge, e": -0.12, "guest's Bader volume, Å³": 13.8, "guest's moment, μB": 0.0, "relaxation volume, Å³": -2.6, "atoms around the guest (x y z from it, Å)": "Mo 1.68 0.97 1.63; Mo 1.67 0.97 -1.63; Mo -1.69 0.96 1.63; Mo -1.69 0.96 -1.63; Mo -0.02 -1.94 1.63; Mo -0.02 -1.94 -1.63; P -0.01 0.00 3.14; P -0.01 0.00 -3.14; P 1.59 -2.80 0.00; P -1.63 2.78 0.00; P 3.25 0.05 0.00; P 1.66 2.79 0.00; P -1.63 -2.82 0.00; P -3.25 0.00 0.00"}, "the highest saddle, in r²SCAN": {"on a hop in which": "an atom of P moves 1.68 Å", "that atom's nearest atoms' distances, Å": {"Mo": [2.29, 2.29, 2.38, 2.38, 2.91, 2.91], "P": [2.46]}, "guest's nearest atoms' distances, Å": {"Mo": [2.53, 2.53, 2.54, 2.54, 2.56, 2.57], "P": [3.09, 3.12, 3.12, 3.19, 3.26]}, "guest's Bader charge, e": -0.15, "guest's Bader volume, Å³": 14.3, "guest's moment, μB": 0.0, "relaxation volume, Å³": -0.2, "atoms around the guest (x y z from it, Å)": "Mo 1.65 0.98 1.65; Mo 1.65 0.98 -1.65; Mo -0.08 -1.96 -1.63; Mo -0.08 -1.96 1.63; Mo -1.76 0.92 -1.62; Mo -1.76 0.92 1.62; P 1.41 2.76 0.00; P -0.06 -0.02 -3.12; P -0.06 -0.02 3.12; P 1.55 -2.79 0.00; P -1.75 2.75 0.00; P -1.69 -2.83 0.00; P -3.33 -0.03 0.00"}, "path": {"about": "Energies here are r²SCAN's with the quicker settings, over form A, which is the lowest with the final ones. These hops can be repeated without end, and each round advances the guest by 2.8 Å along [1 -1 0] on average.", "forms": {"A": {"energy, eV": 0.0, "form": "The guest is on a site of P, 0.02 Å from its centre. Empty site: P (5.6 Å from the guest)."}, "B": {"energy, eV": 1.7, "form": "The guest is on a site of P, 0.08 Å from its centre. Empty or shared sites: P (3.2 Å from the guest), P (5.5 Å from the guest). An atom of P (3.8 Å from the guest) lies off the sites, 2.3 Å from an atom of P."}, "C": {"energy, eV": 0.08, "form": "The guest is on a site of P, 0.07 Å from its centre. Empty site: P (3.2 Å from the guest)."}, "D": {"energy, eV": 1.44, "form": "The guest lies off the sites, 1.73 Å from the nearest. Empty sites: P (1.7 Å from the guest), P (1.7 Å from the guest)."}, "E": {"energy, eV": 1.22, "form": "The guest is on a site of P, 0.24 Å from its centre. Empty or shared sites: P (3.4 Å from the guest), P (3.4 Å from the guest). An atom of P (2.3 Å from the guest) lies off the sites, 2.33 Å from an atom of Mo."}}, "hops": [{"from": "A", "to": "B", "in which": "an atom of P moves 1.7 Å", "top, eV": 1.9}, {"from": "B", "to": "C", "in which": "an atom of P moves 1.68 Å", "top, eV": 1.92}, {"from": "C", "to": "D", "in which": "the guest moves 1.67 Å", "top, eV": 1.46}, {"from": "D", "to": "C", "in which": "the guest moves 1.67 Å", "top, eV": 1.46}, {"from": "C", "to": "E", "in which": "an atom of P moves 1.7 Å", "top, eV": 1.59}, {"from": "E", "to": "C", "in which": "an atom of P moves 1.7 Å", "top, eV": 1.59}, {"from": "C", "to": "B", "in which": "an atom of P moves 1.68 Å", "top, eV": 1.92}, {"from": "B", "to": "A", "in which": "an atom of P moves 1.7 Å", "top, eV": 1.9}]}, "run_times": ["r²SCAN relaxation of the perfect supercell, in our DFT code (128 atoms): 72 s on 16 vCPUs (AMD EPYC).", "r²SCAN single points at the full cutoff, on the fine mesh with a search for lower electronic states, and on the coarse mesh, in our DFT code (128 atoms): 1,116 s on 16 vCPUs (Intel Xeon).", "single points in PBEsol, RPBE, optB86b-vdW, in our DFT code, 2 runs (127 to 128 atoms): 131 to 181 s each on 8 vCPUs (AMD EPYC).", "relaxations of a reference crystal or molecule in each functional, in our DFT code, 8 runs (1 to 8 atoms): 5 to 183 s each on 8 vCPUs (AMD EPYC).", "a search for forms and paths with the learned potential PET-OMat-S 1.0, which only proposes structures (127 atoms): 824 s on 8 vCPUs (AMD EPYC).", "a stretch of the search for the lowest path, which is many r²SCAN relaxations and elastic bands, in our DFT code (127 atoms): 162 s on one H100.", "r²SCAN single points at the full cutoff, on the fine mesh with a search for lower electronic states, and on the coarse mesh, in our DFT code, 8 runs (127 to 128 atoms): 33 to 49 s each on one H100.", "single points in PBEsol, RPBE, optB86b-vdW, in our DFT code, 2 runs (127 to 128 atoms): 13 to 53 s each on one H100.", "a search for single sites' forms with the learned potential PET-OMat-S 1.0, which only proposes structures, 2 runs (127 to 128 atoms): 61 to 295 s each on 4 vCPUs (AMD EPYC).", "r²SCAN relaxations of one site, in our DFT code, 2 runs (127 to 128 atoms): 132 to 143 s each on 8 vCPUs (AMD EPYC, AMD EPYC 9755).", "r²SCAN single points at the full cutoff, on the fine mesh with a search for lower electronic states, and on the coarse mesh, in our DFT code (127 atoms): 394 s on 32 vCPUs (AMD EPYC)."]}